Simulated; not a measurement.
{"formula": "BaNi2Sn2O7", "space_group": "I4/mmm", "property": "phonon spectrum", "method": {"name": "harmonic phonons by finite displacements in r²SCAN+U", "program": "The DFT code for the forces and phonopy 4.13 for the interpolation, with our own scripts for the force constants and sums", "known_error": "In our tests of r²SCAN on magnetic insulators, mostly with a U, the highest optical frequency at Γ, without any longitudinal shift, was typically 1% from the measured one and at worst 35% (17 crystals), and the entropy, which lacks the spins' part, up to 22% too low (4)."}, "notes": ["The force constants are from frozen waves at 8 distinct wavevectors, on a superlattice that is at least 11 Å across.", "Its magnetic state has less symmetry than its space group, as has any distortion that comes with it, which can split modes, and where it makes two kinds of one named point, the softer is listed.", "The LO–TO splitting is from Born charges and ε∞ found by perturbation theory with PBEsol+U, on the crystal as relaxed in PBEsol+U, with a U of 6.2 eV on Ni, so the longitudinal modes and the highest frequency are less sure than the rest.", "The optical frequencies at Γ are without the shift of the longitudinal modes.", "The sums over the modes are given whether or not the crystal survives to each temperature, and leave out anharmonicity, thermal expansion and the spins' part.", "An instability between the calculated wavevectors could be missed, as could a weak one to a uniform strain.", "The Debye temperature is that of a Debye spectrum with the same mean frequency, and can lie far from the usual one, which rests on the sound waves.", "The dispersion's lines are in the reciprocal axes of the conventional cell, and run from Γ up to the wave that doubles the primitive cell. A point with * is interpolated, which is least sure for the lowest branches, and can make a real mode imaginary. At ζ = 0 the longitudinal modes have their shift for that direction. The moments make some equivalent directions unlike. Each line is only one of those, and its indices don't say which.", "Wavevectors q are in the reciprocal axes of the conventional cell.", "The values leave out spin–orbit coupling.", "The remaining notes are on the crystal's structure and ground state.", "In our tests on oxides of divalent Mn or Ni, the gap in r²SCAN with a U was mostly too narrow, by up to 1.8 eV.", "r²SCAN+U can choose the wrong magnetic order, or give one to a crystal that really has none."], "structure": {"cell": {"a": 4.152, "c": 16.966}, "sites": [["Ba", "2a", 0, 0, 0], ["Ni", "4d", 0, 0.5, 0.25], ["Sn", "4e", 0, 0, 0.3809], ["O", "2b", 0, 0, 0.5], ["O", "4e", 0, 0, 0.2607], ["O", "8g", 0, 0.5, 0.1235]], "relaxed_in": "r²SCAN+U (U = 2.4 eV on Ni)", "starting_structure": "a calculated one from the Alexandria database"}, "values": {"has_imaginary_modes": false, "highest_frequency_cm-1": 774, "optical_frequencies_at_gamma_cm-1": [107, 107, 115, 116, 118, 164, 164, 184, 221, 223, 226, 226, 228, 248, 265, 265, 277, 278, 294, 298, 299, 404, 414, 435, 447, 449, 576, 582, 608, 608, 612, 612, 732], "highest_longitudinal_frequency_at_gamma_cm-1": 770, "frequencies_at_zone_boundary_cm-1": {"q = (0, 0, 1)": [59, 60, 73, 73, 99, 127, 127, 130, 162, 163, 164, 183, 219, 222, 228, 230, 270, 270, 273, 275, 278, 279, 312, 404, 414, 426, 446, 447, 449, 571, 609, 609, 611, 611, 614, 774], "q = (1/2, 0, 1/2)": [71, 97, 115, 116, 123, 128, 169, 170, 199, 200, 206, 219, 231, 233, 245, 258, 262, 280, 282, 288, 305, 307, 325, 333, 409, 422, 422, 477, 486, 537, 551, 611, 611, 612, 675, 747], "q = (1/2, 1/2, 0)": [81, 105, 108, 142, 146, 152, 153, 166, 167, 190, 213, 214, 228, 248, 252, 264, 269, 288, 296, 312, 312, 336, 348, 358, 376, 387, 390, 477, 478, 509, 529, 539, 539, 630, 715, 755]}, "dispersion_cm-1": {"(ζ, 0, 0)": {"ζ = 0": [0, 0, 0, 107, 115, 116, 116, 118, 164, 164, 184, 221, 223, 226, 228, 237, 248, 265, 277, 278, 294, 298, 299, 310, 409, 435, 447, 449, 486, 576, 582, 608, 612, 612, 687, 732], "ζ = 1/2*": [71, 97, 115, 116, 127, 128, 153, 192, 196, 199, 200, 220, 230, 233, 245, 257, 264, 280, 282, 288, 305, 307, 326, 331, 409, 422, 423, 477, 486, 537, 551, 611, 611, 612, 675, 747], "ζ = 1": [59, 60, 73, 73, 99, 127, 127, 130, 162, 163, 164, 183, 219, 222, 228, 230, 270, 270, 273, 275, 278, 279, 312, 404, 414, 426, 446, 447, 449, 571, 609, 609, 611, 611, 614, 774]}, "(ζ, ζ, 0)": {"ζ = 0": [0, 0, 0, 107, 115, 116, 116, 118, 164, 164, 184, 221, 223, 226, 228, 237, 248, 265, 277, 278, 294, 298, 299, 311, 405, 435, 447, 449, 490, 576, 582, 608, 612, 612, 688, 732], "ζ = 1/4*": [73, 87, 108, 109, 138, 158, 172, 176, 177, 190, 199, 201, 217, 240, 246, 251, 260, 266, 269, 285, 298, 324, 327, 329, 393, 399, 419, 491, 515, 536, 558, 564, 566, 628, 707, 748], "ζ = 1/2": [81, 105, 108, 142, 146, 152, 153, 166, 167, 190, 213, 214, 228, 248, 252, 264, 269, 288, 296, 312, 312, 336, 348, 358, 376, 387, 390, 477, 478, 509, 529, 539, 539, 630, 715, 755]}, "(0, 0, ζ)": {"ζ = 0": [0, 0, 0, 107, 107, 115, 116, 132, 164, 164, 184, 221, 223, 226, 226, 228, 251, 265, 265, 277, 278, 294, 298, 405, 414, 429, 435, 447, 449, 576, 606, 608, 608, 612, 612, 770], "ζ = 1/2*": [34, 34, 61, 92, 92, 123, 123, 132, 164, 164, 183, 191, 221, 224, 228, 229, 267, 267, 269, 276, 277, 284, 308, 404, 414, 427, 442, 447, 449, 573, 608, 609, 610, 611, 611, 772], "ζ = 1": [59, 60, 73, 73, 99, 127, 127, 130, 162, 163, 164, 183, 219, 222, 228, 230, 270, 270, 273, 275, 278, 279, 312, 404, 414, 426, 446, 447, 449, 571, 609, 609, 611, 611, 614, 774]}}, "density_of_states": {"bin_width_cm-1": 40, "percent_of_modes": [0, 3, 7, 8, 10, 12, 11, 10, 6, 2, 6, 2, 5, 6, 3, 4, 1, 2, 3, 0]}, "mean_frequency_cm-1": 323, "mean_frequency_by_element_cm-1": {"Ba": 103, "Ni": 225, "Sn": 219, "O": 411}, "debye_temperature_of_the_mean_frequency_K": 619, "widest_gap_cm-1": 17, "branch_groups": [{"branches": 35, "range_cm-1": [0, 715], "kinetic_energy_percent": {"O": 57, "Ni": 17, "Sn": 17}}, {"branches": 1, "range_cm-1": [732, 774], "kinetic_energy_percent": {"O": 97}}], "zero_point_energy_meV_per_atom": 60.0, "vibrational_free_energy_meV_per_atom": {"50 K": 60, "100 K": 58, "200 K": 49, "298 K": 31, "600 K": -61, "1000 K": -239}, "vibrational_entropy_J_per_K_mol_atoms": {"50 K": 1.1, "100 K": 5.0, "200 K": 13.6, "298 K": 20.9, "600 K": 36.3, "1000 K": 48.6}, "isochoric_heat_capacity_J_per_K_mol_atoms": {"50 K": 2.9, "100 K": 8.7, "200 K": 16.3, "298 K": 20.0, "600 K": 23.4, "1000 K": 24.4}, "isochoric_specific_heat_at_298_K_J_per_g_K": 0.397, "mean_on_site_force_constant_N_per_m": {"Ba": 101, "Ni": 196, "Sn": 425, "O": 187}, "rms_displacement_along_one_axis_at_298_K_Å": {"Ba": 0.081, "Ni": 0.063, "Sn": 0.052, "O": 0.079}, "rms_displacement_along_one_axis_at_0_K_Å": {"Ba": 0.036, "Ni": 0.038, "Sn": 0.029, "O": 0.056}, "rms_displacement_by_axis_at_298_K_Å": {"Ba": {"c": 0.094, "perpendicular to c": 0.073}, "Ni": {"c": 0.067, "perpendicular to c": 0.06}, "Sn": {"c": 0.05, "perpendicular to c": 0.053}, "O": {"c": 0.078, "perpendicular to c": 0.079}}}, "ground_state": {"method": "r²SCAN+U", "program": "dft", "energy_above_hull_meV_per_atom": 49, "magnetic_order": "antiferromagnetic"}, "notes_on_the_results": {"notes": ["The zone's boundary is listed only where a wave doubles the cell. The softest mode there has 51% of its kinetic energy on Ba and 39% on Sn, and moves the atoms mostly perpendicular to c. Ba moves furthest.", "The forces are those of its calculated antiferromagnetic order at 0 K."]}, "run_times": {"this_property": ["r²SCAN+U single point, 77 runs (spin-polarised): from 17 s (24 atoms, 96 k-points) to 3.5 min (48 atoms, 48 k-points) on 16 vCPUs, summing to 86 min.", "PBEsol+U single point (24 atoms, 36 k-points, spin-polarised): 16 s on 4 vCPUs (AMD EPYC).", "PBEsol+U single point (24 atoms, 160 k-points, spin-polarised): 17 s on 16 vCPUs (AMD EPYC).", "PBEsol+U relaxation (24 atoms, 36 k-points, spin-polarised, 4 steps): 12 s on 16 vCPUs (Intel Xeon).", "PBEsol+U single point with band energies, 2 runs (24 atoms, 160 k-points, spin-polarised): 11 s (bands at 4 k-points) and 26 s (bands at 63 k-points) on 16 vCPUs (AMD EPYC).", "PBEsol+U DFPT permittivity and Born charges with their ground state (24 atoms, 72 k-points, further k-points of its own for the field's response, spin-polarised): 86 s on 16 vCPUs (AMD EPYC).", "phonopy, phonon spectrum and thermal properties from given force constants (12 atoms): 5 s on 4 vCPUs (AMD EPYC).", "phonopy, phonon density of states from given force constants (12 atoms): 3 s on 4 vCPUs (AMD EPYC).", "phonopy, phonon dispersion from given force constants (12 atoms): 2 s on 4 vCPUs (AMD EPYC).", "Together these used 24 vCPU-hours."]}}